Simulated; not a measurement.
{"formula": "Bi4(BO3)4(O2)", "space_group": "P-1", "property": "magnetic ground state among collinear orders", "method": {"name": "r²SCAN", "program": "dft", "known_error": "On insulators without a U in our tests, it told rightly whether a magnet has a net moment or is an antiferromagnet in 124 of 135, missed measured ordered moments by 0.4 μB on average, and gave an order to 9 of 22 that really have none. Its competing phases and elements may have used any of our builds. Put on one zero, their energies agreed within 0.13 meV per atom in nine of ten, but about one magnetic run in fifty ended in another state."}, "notes": ["The formula unit of a net moment is Bi₂B₂O₇.", "The moments are spins alone, and a site's is that within a sphere whose radius is about 0.4 of its atom's shortest bond.", "A label such as O2 counts that element's sites, in the structure's order.", "The values with spin–orbit coupling rest on a further run, with no atom moved and the spins started along c. All the others leave it out.", "Where the moments lie on non-metals, the gap in r²SCAN can be far narrower than a hybrid functional's."], "caution": "Some of these results are doubtful; see the notes after them.", "structure": {"cell": {"a": 5.241, "b": 8.152, "c": 8.542, "alpha": 116.65, "beta": 95.38, "gamma": 92.67}, "sites": [["Bi", "2i", 0.1376, 0.198, 0.4415], ["Bi", "2i", 0.2867, 0.532, 0.1728], ["B", "2i", 0.1698, 0.2504, 0.8444], ["B", "2i", 0.3603, 0.6226, 0.6487], ["O", "2i", -0.0106, 0.3196, 0.9592], ["O", "2i", 0.0799, 0.9729, 0.9503], ["O", "2i", 0.1032, 0.134, 0.6696], ["O", "2i", 0.24, 0.7232, 0.5755], ["O", "2i", 0.2417, 0.4748, 0.6639], ["O", "2i", 0.3802, 0.3333, 0.2927], ["O", "2i", 0.4189, 0.3221, 0.9264]], "relaxed_in": "r²SCAN", "starting_structure": "a calculated one from the Alexandria database"}, "values": {"magnetic_order": "ferromagnetic", "kind_of_order_is_decided_in_this_method": false, "net_moment_μB_per_formula_unit": 1.0, "magnetisation_T": 0.072, "site_moments_μB": {"O2": 0.56}, "with_spin_orbit": {"sizes_of_spin_moments_μB": {"O": {"from": 0.0, "to": 0.56}}, "net_spin_moment_μB_per_formula_unit": 1.0}, "without_it_on_the_same_k_points": {"sizes_of_spin_moments_μB": {"O": {"from": 0.0, "to": 0.56}}, "net_spin_moment_μB_per_formula_unit": 1.0}, "list_of_orders": [{"order": "spins opposed in all of the O2–O2 pairs at 4.37 Å, all at 7.87 Å and all at 8.02 Å", "energy_meV_per_magnetic_atom": -0.1}, {"order": "spins opposed in all of the O2–O2 pairs at 4.37 Å, all at 7.87 Å and none at 8.02 Å", "energy_meV_per_magnetic_atom": -0.1}, {"order": "spins opposed in none of the O2–O2 pairs at 4.37 Å, all at 7.87 Å and none at 8.02 Å", "energy_meV_per_magnetic_atom": -0.1}, {"order": "spins opposed in none of the O2–O2 pairs at 4.37 Å, all at 7.87 Å and all at 8.02 Å", "energy_meV_per_magnetic_atom": -0.1}, {"order": "parallel spins", "energy_meV_per_magnetic_atom": 0}]}, "ground_state": {"method": "r²SCAN", "program": "dft", "energy_above_hull_meV_per_atom": 90}, "notes_on_the_results": {"notes": ["By their coarse meshes of k-points, the list's energies can be several meV off.", "The lowest orders that were compared lie within 1 meV per magnetic atom of each other, so in this method the crystal would order only below about 10 K, if at all, unless other pairs of spins couple more strongly.", "The magnetic order is undecided, since the lowest states are too close to rank with confidence. One of them has opposed spins and no net moment, and the values are for another.", "No state is clearly lower than this one, of those found from 13 collinear starts. The list's distances and energies, per magnetic atom, are from rougher runs with fewer k-points, on the structure relaxed from parallel spins. With the full k-points, and relaxed only where that promised a gain, the best other state lies 0.1 meV per magnetic atom lower. That is so slight that parallel spins are shown by convention. The gap depends on the order: in r²SCAN and on the same k-points, another state, with opposed spins and no net moment, has a gap that is 0.07 eV wider. The list leaves out further states, from 0.0 up. The atoms that count as magnetic here are 1/7 of the O."]}}